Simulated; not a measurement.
{"formula": "SiPN3", "space_group": "Cc", "property": "spin–orbit splittings at the band edges", "method": {"name": "r²SCAN with spin–orbit coupling", "program": "dft", "known_error": "In our tests on 11 semiconductors with no atom heavier than tellurium, r²SCAN's split-off energies were typically 5% under the measured ones (in Carrier and Wei, arXiv:cond-mat/0403409), while its gaps are usually too narrow, and its spin splittings have had only one test against measurement (Sakano et al., arXiv:1205.3005)."}, "notes": ["The bands, and so the gap, were made self-consistent with spin–orbit coupling, with no atom moved.", "Coordinates of k are in the reciprocal axes of the conventional cell.", "The remaining notes are on the crystal's structure and ground state.", "The gap in r²SCAN is typically 20 to 30% too narrow, by our tests."], "caution": "The crystal's structure or ground state is in some doubt; see the notes after the results.", "values": {"r²SCAN_gap_without_the_coupling_eV": 4.49, "r²SCAN_gap_with_the_coupling_eV": 4.49, "valence_top_at": "near k = (0, 0, 0.37)", "conduction_bottom_at": "Γ", "valence_spin_splitting_meV": 0, "conduction_spin_splitting_meV": 0, "conduction_spin_splitting_coefficient_α_eV_Å": "under 0.05"}, "structure": {"cell": {"a": 5.249, "b": 9.133, "c": 9.361, "beta": 90.18}, "sites": [["Si", "4a", 0, 0.1593, 0], ["Si", "4a", 0.1761, 0.3388, 0.2485], ["P", "4a", 0.0059, 0.1713, 0.4949], ["P", "4a", 0.1845, 0.331, 0.7462], ["N", "4a", 0.0749, 0.011, 0.4651], ["N", "4a", 0.1056, 0.4897, 0.7161], ["N", "4a", 0.2097, 0.2894, 0.4254], ["N", "4a", 0.222, 0.279, 0.919], ["N", "4a", 0.4612, 0.2844, 0.6749], ["N", "4a", 0.4698, 0.2848, 0.1693]], "relaxed_in": "r²SCAN", "starting_structure": "a calculated one from the Alexandria database"}, "ground_state": {"method": "r²SCAN", "program": "dft", "energy_above_hull_meV_per_atom": 17, "magnetic_order": "none"}, "notes_on_the_results": {"notes": ["Without the coupling, neither edge is a threefold level that lies clear of the other bands, so no split-off energy is given.", "Spins at the valence edge: the band's two branches lie within 1 meV of each other. The edge lies 0.084 Å⁻¹ from the zone-boundary point k = (0, 0, 0.5), where time reversal makes them meet, and 13 meV higher than the band there. That is more than the splitting, so the edge has been moved by something else, and no linear coefficient describes it.", "Spins at the conduction edge: the band's two branches lie within 1 meV of each other. Near Γ they have no splitting that is linear in k, or one with a coefficient under 0.05 eV Å. The fit gives about 0.021, which is too small to be resolved here.", "The remaining notes are on the crystal's structure and ground state.", "Another structure of this formula, one from the Materials Project in space group P2_1, lies 8 meV per atom below the crystal."]}, "run_times": {"this_property": ["r²SCAN+SOC single point with band energies (20 atoms, 48 k-points, with a search for the band edges over many further k-points): 43 s on 16 vCPUs (AMD EPYC)."]}}